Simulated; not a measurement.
{"formula": "AuCr2HS4", "space_group": "P-6m2", "property": "refractive index and optical absorption", "method": {"name": "r²SCAN by independent particles, moved to HSE06's gap, without excitons, local fields, phonons or spin–orbit coupling", "program": "dft", "known_error": "We have no test on magnets, and in our tests on 54 other crystals with direct gaps over 1.2 eV, it missed the refractive index measured below the gap by 3% on average."}, "notes": ["In a magnet one shift for all transitions is crude, and those within an ion's own shell, which colour many such crystals, are missing. If p, d or f levels of Au form a band edge, spin–orbit coupling mixes them, which can brighten a weak or forbidden transition, though not one that parity forbids.", "Spin–orbit coupling, which is left out, narrows the band gap by an estimated 0.11 eV, and may move the onsets by as much.", "HSE06 can open a false gap in a magnetic chalcogenide, pnictide or intermetallic compound of V, Cr, Fe, Co or Ni that is really a metal, or make a real gap far too wide: in one of our tests three times the measured one.", "The onsets share the error of HSE06's gap. In our tests on 44 magnetic insulators of 3d metals, HSE06 missed the measured gap, mostly an edge of absorption, by 0.7 eV on average, and was usually too wide.", "Coordinates of k are in the reciprocal axes of the conventional cell.", "The remaining notes are on the crystal's structure and ground state.", "With spin–orbit coupling a gap in r²SCAN is usually too narrow, so it needn't be nearer the real one than the gap without.", "r²SCAN can choose the wrong magnetic order, or give one to a crystal that really has none."], "caution": "Some of these results are doubtful; see the notes after them.", "values": {"refractive_index_at_long_wavelengths": 2.79, "electronic_permittivity": 7.81, "refractive_index_at_589_nm": 3.07, "refractive_index_at_589_nm_by_polarisation": {"across c": 2.96, "along c": 3.27}, "birefringence_at_long_wavelengths": 0.278, "birefringence_at_589_nm": 0.306, "abbe_number": null, "onset_of_direct_absorption_at_1_per_μm_eV": 2.96, "onset_above_band_gap_eV": 0.73, "onset_of_direct_absorption_at_10_per_μm_eV": 3.06, "direct_absorption_at_589_nm_per_μm": 0, "efficiency_of_an_ideal_solar_cell_0.5_μm_thick_by_direct_absorption_percent": 3.6}, "structure": {"cell": {"a": 3.551, "c": 12.873}, "sites": [["Au", "1a", 0, 0, 0], ["Cr", "2h", "1/3", "2/3", 0.2759], ["H", "1f", "2/3", "1/3", 0.5], ["S", "2g", 0, 0, 0.1785], ["S", "2i", "2/3", "1/3", 0.3735]], "relaxed_in": "r²SCAN", "starting_structure": "a calculated one from the Open Quantum Materials Database"}, "ground_state": {"method": "r²SCAN", "program": "dft", "energy_above_hull_meV_per_atom": 26, "magnetic_order": "antiferromagnetic"}, "notes_on_the_results": {"notes": ["Every transition is moved up by 0.95 eV, which makes the least direct gap 2.96 eV, as in HSE06. The band gap in HSE06 is 2.22 eV, and without phonons nothing is absorbed between the two.", "The transition across r²SCAN's least direct gap, at a point near k = (0.25, 0, 0), is weak: its Kane energy 2|p|²/m is 0.49 eV, as a mean over polarisations (0.74 across c and 0.00 along c). The first transition at that point whose mean Kane energy is 1 eV or more lies 0.99 eV higher.", "The polarisations' onsets lie close together: their spread, from where one reaches 1 per μm to where all do, is 0.04 eV.", "Up to 10 eV, the mean ε₂, smoothed by 0.1 eV, has peaks of 12 at 3.8 eV, 10 at 5.1 eV and 9.7 at 5.7 eV.", "The mean index rises by 0.2882 from 656 to 486 nm, for an Abbe number of 7.2, which doesn't count, since with phonons the crystal would absorb some of that light across its indirect gap.", "Sunlight (AM1.5G) offers 10.2 mA/cm² above the band gap of 2.22 eV, of which a film 500 nm thick on a mirror, with no reflection at its front, absorbs 2.1 by direct transitions. With only the radiative loss of a perfect absorber with that gap, a film's efficiency would be 3.6%. With so indirect a gap a real film also absorbs with a phonon's help, as silicon does, and could be far more efficient.", "The remaining notes are on the crystal's structure and ground state.", "Without a U, the gap in r²SCAN of a compound with moments on an open d shell can be several times too narrow."]}, "run_times": {"this_property": ["HSE06 single point with band energies (8 atoms, 72 k-points, bands at 3 k-points, spin-polarised): 50 s on 16 vCPUs (Intel Xeon).", "r²SCAN single point with independent-particle optics (8 atoms, 363 k-points, 75 bands, k·p interpolation between the k-points, spin-polarised): 78 s on 4 vCPUs (Intel Xeon).", "r²SCAN single point with independent-particle optics (8 atoms, 363 k-points, 1 k-point for the optics, 23 empty bands, spin-polarised): 69 s on 4 vCPUs (Intel Xeon).", "Together these used 23 vCPU-minutes."]}}